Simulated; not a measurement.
{"formula": "NaNiPO4", "space_group": "Pnma", "property": "relaxed structure and formation energy", "method": {"name": "r²SCAN+U (U = 2.4 eV on Ni)", "program": "dft", "known_error": "On oxides and halides with a U in our tests, it missed measured formation enthalpies by 0.03 eV per atom and volumes by 1% on average. Its competing phases and elements may have used any of our builds. Put on one zero, their energies agreed within 0.13 meV per atom in nine of ten, but about one magnetic run in fifty ended in another state."}, "notes": ["The hull is built from a list of measured and predicted phases of these elements, in the same method. Most of those were relaxed by a learned potential and then loosely by DFT, which in a few left the potential's cell as it was.", "The energies of the metals with a U, and of O₂, F₂ and Cl₂, each have a shift that is fitted to measured formation enthalpies.", "A label such as O1 counts that element's sites, in the structure's order.", "The formation energy is relative to bcc Na, Ni's fitted energy, black P (measured enthalpies usually start from red P or else from white P, which lies higher) and O₂'s fitted energy.", "In our tests on oxides of divalent Mn or Ni, the gap in r²SCAN with a U was mostly too narrow, by up to 1.8 eV.", "r²SCAN+U can choose the wrong magnetic order, or give one to a crystal that really has none."], "caution": "Some of these results are doubtful; see the notes after them.", "structure": {"cell": {"a": 8.819, "b": 6.682, "c": 4.984}, "sites": [["Na", "4c", 0.1466, 0.25, 0.477], ["Ni", "4a", 0, 0, 0], ["P", "4c", 0.3225, 0.25, 0.9678], ["O", "4c", 0.1449, 0.25, 0.9535], ["O", "4c", 0.382, 0.25, 0.261], ["O", "8d", 0.1224, 0.5631, 0.3218]], "relaxed_in": "r²SCAN+U (U = 2.4 eV on Ni)", "before_relaxation": {"source": "a calculated one from the Materials Cloud three-dimensional crystals database, as copied in the data set Massive Atomic Diversity", "space_group": "Pnma", "cell": {"a": 8.765, "b": 6.666, "c": 4.988}, "sites": [["Na", "4c", 0.1479, 0.25, 0.4788], ["Ni", "4a", 0, 0, 0], ["P", "4c", 0.3222, 0.25, 0.9654], ["O", "4c", 0.1414, 0.25, 0.9532], ["O", "4c", 0.3841, 0.25, 0.2601], ["O", "8d", 0.1237, 0.561, 0.3169]]}}, "values": {"formation_energy_eV_per_atom": -2.198, "energy_above_hull_meV_per_atom": 0, "band_gap_eV": 3.78, "gap_is_direct": true, "least_direct_gap_eV": 3.78, "density_g_per_cm3": 3.99, "volume_Å3_per_atom": 10.49, "magnetic_order": "antiferromagnetic", "kind_of_order_is_decided_in_this_method": true, "net_moment_μB_per_formula_unit": 0.0, "dimensions_of_bonding": 3, "is_polar": false, "nearest_neighbours_Å": {"P–O": 1.53, "Ni–O": 1.98, "Na–O": 2.24}, "neighbours": {"Na": "10 O at 2.24 to 2.94 Å and 3 P (1 at 2.87, 1 at 2.90 and 1 at 2.97 Å) [2 more P at 3.35 Å]", "Ni": "6 O (2 at 1.98, 2 at 2.12 and 2 at 2.30 Å) [NiO₆ octahedron, uneven bonds, angles 76 to 104°]", "P": "4 O (2 at 1.53, 1 at 1.55 and 1 at 1.57 Å) and 3 Na (1 at 2.87, 1 at 2.90 and 1 at 2.97 Å)", "O1": "1 P at 1.57 Å, 2 Ni at 2.12 Å and 2 Na at 2.38 and 2.61 Å", "O2": "1 P at 1.55 Å, 2 Ni at 2.30 Å and 2 Na at 2.34 and 2.62 Å", "O3": "1 P at 1.53 Å, 1 Ni at 1.98 Å (P–O–Ni 137°) and 3 Na (1 at 2.24, 1 at 2.86 and 1 at 2.94 Å)"}, "shortest_distances_of_other_pairs_Å": {"Na–Ni": 3.18, "Ni–Ni": 3.34}, "lowest_mixture_of_other_formulas": [{"formula": "Na4Ni3(PO4)2(P2O7)", "space_group": "Pna2_1", "share_of_atoms": 0.929, "formation_energy_eV_per_atom": -2.271, "structure_is_from": "the Materials Project"}, {"formula": "NiO", "space_group": "Fm-3m", "share_of_atoms": 0.071, "formation_energy_eV_per_atom": -1.234, "structure_is_from": "the Materials Project"}], "energy_above_that_mixture_meV_per_atom": -2}, "notes_on_the_results": {"notes": ["A learned potential took the relaxation's first steps, and DFT finished it. Its relaxation looked for no distortion of lower symmetry, except any that an order of spins or orbitals brings. A separate calculation of its harmonic phonons, in the same method, gave an imaginary mode. That may mean that the crystal would distort at 0 K, but in a metal or a magnet it can also be only an error of that calculation. These values are for the structure as given.", "Through its 10 O, Na shares faces with 2 Ni and 2 P, edges with 4 Na, 4 Ni and 1 P, and corners with 8 Na and 2 P. Through its 6 O, Ni shares faces with 2 Na, edges with 4 Na and 2 Ni, and corners with 6 P. Through its 4 O, P shares faces with 2 Na, an edge with 1 Na, and corners with 2 Na and 6 Ni.", "Another structure of this formula, one from the Materials Project in space group Pnma too, lies 3 meV per atom below the crystal, which counts as a tie, and its volume is about 12% larger.", "Occupations of the d shells' natural orbitals, out of 1 for each spin, with U = 2.4 eV on Ni: Ni, majority 1.00 × 4, 0.99 and minority 1.00 × 3, 0.14, 0.09.", "The band gap is direct, at the zone-boundary point k = (0, 0.5, 0). Here k is in the reciprocal axes of the conventional cell."]}, "run_times": {"relaxation_and_ground_state": ["The learned potential PET-OMat, first guess at the structure, which DFT may not use (28 atoms): 8 s on 4 vCPUs (AMD EPYC).", "r²SCAN+U single point, 4 runs (28 atoms): from 14 s (36 k-points, light settings) to 26 s (36 k-points, spin-polarised) on 4 vCPUs (AMD EPYC), summing to 82 s.", "r²SCAN+U single point, 17 runs (spin-polarised): from 7 s (28 atoms, 36 k-points, light settings) to 29 s (28 atoms, 120 k-points) on 16 vCPUs (AMD EPYC), summing to 4.8 min.", "r²SCAN+U relaxation (28 atoms, 36 k-points, spin-polarised, 5 steps): 16 s on 16 vCPUs (AMD EPYC).", "r²SCAN+U single point with band energies, 3 runs (28 atoms, 120 k-points, spin-polarised): from 21 s (bands at 17 k-points) to 41 s (bands at 49 k-points) on 16 vCPUs (AMD EPYC), summing to 1.7 min.", "Together these used 1.9 vCPU-hours."]}}